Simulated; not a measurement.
{"series": "surface segregation, as the face changes (dopant: Bi; crystal: Ge; cover: none)", "what_changes": "the face", "about": "These values are gathered from the members' own records, and the series may have further members that aren't given here. A pair of members is compared in the methods that have both. The methods disagree on it if two put it in opposite orders, each by more than any stated margin, and it's otherwise too close to tell if one is within that margin. Signs are counted likewise. A percentage is null where the mean size is within the margin. Agreement between methods doesn't show that they're right.", "quantities": [{"quantity": "the segregation energy from a deep layer to the lowest site in the outermost layer of the atoms that it replaces, with any cover left in place, in eV", "methods_and_checks": ["Plane-wave PAW DFT on slabs in the DFT code, with no zero-point terms. The structures were relaxed with r²SCAN+rVV10, and any other method is a single point on those. This sort of step missed our check against measurements. Against 6 measured segregation enthalpies on Si(001) and Ge(001), r²SCAN+rVV10 was off by 0.29 eV on average (53% of their mean size), and too low in 4. On the same structures the error was 0.30 eV (53%) in HSE06-D3(BJ), 0.26 eV (47%) in rev-vdW-DF2, 0.28 eV (51%) in RPBE. Of 9 differences over 0.3 eV between those cases, r²SCAN+rVV10 had the right sign in 8, and was off by 0.39 eV (72%) on average. The references are all one laboratory's, from growth that may not have reached equilibrium, and no compound was checked. RPBE has no dispersion term, so can put a state that dispersion binds, as it does a large adsorbed molecule, far too high. The methods' agreement is therefore also counted without it. "], "members": [{"member": "(001)-2×1, in a cell of four dimers", "note": "Its own record lists a doubt.", "r²SCAN+rVV10": -1.67, "HSE06-D3(BJ)": -1.42, "rev-vdW-DF2": -1.67, "RPBE": -1.8}, {"member": "(111)-2×2 with adatoms", "r²SCAN+rVV10": -1.64, "HSE06-D3(BJ)": -1.48, "rev-vdW-DF2": -1.48, "RPBE": -1.53}], "agreement": {"margin": 0.03, "all methods but RPBE": {"on_each_member's_sign": {"agree": 2, "disagree": 0}, "on_each_pair's_order": {"agree": 0, "disagree": 1}}, "all methods": {"on_each_member's_sign": {"agree": 2, "disagree": 0}, "on_each_pair's_order": {"agree": 0, "disagree": 1}}, "HSE06-D3(BJ) against r²SCAN+rVV10": {"on_each_member's_sign": {"agree": 2, "disagree": 0}, "on_each_pair's_order": {"agree": 0, "disagree": 0, "too_close_to_tell": 1}, "mean_difference": 0.205, "mean_absolute_difference_as_percent_of_the_mean_size": 12.4, "mean_absolute_difference_in_changes_between_members_as_percent_of_their_mean_size": 300.0}, "rev-vdW-DF2 against r²SCAN+rVV10": {"on_each_member's_sign": {"agree": 2, "disagree": 0}, "on_each_pair's_order": {"agree": 0, "disagree": 0, "too_close_to_tell": 1}, "mean_difference": 0.08, "mean_absolute_difference_as_percent_of_the_mean_size": 4.8, "mean_absolute_difference_in_changes_between_members_as_percent_of_their_mean_size": 533.3}, "RPBE against r²SCAN+rVV10": {"on_each_member's_sign": {"agree": 2, "disagree": 0}, "on_each_pair's_order": {"agree": 0, "disagree": 0, "too_close_to_tell": 1}, "mean_difference": -0.01, "mean_absolute_difference_as_percent_of_the_mean_size": 7.3, "mean_absolute_difference_in_changes_between_members_as_percent_of_their_mean_size": 800.0}}}, {"quantity": "the segregation energy from a deep layer to the lowest site in the second outermost layer of the atoms that it replaces, with any cover left in place, in eV", "methods_and_checks": ["Plane-wave PAW DFT on slabs in the DFT code, with no zero-point terms. The structures were relaxed with r²SCAN+rVV10, and any other method is a single point on those. This sort of step missed our check against measurements. Against 6 measured segregation enthalpies on Si(001) and Ge(001), r²SCAN+rVV10 was off by 0.29 eV on average (53% of their mean size), and too low in 4. On the same structures the error was 0.30 eV (53%) in HSE06-D3(BJ), 0.26 eV (47%) in rev-vdW-DF2, 0.28 eV (51%) in RPBE. Of 9 differences over 0.3 eV between those cases, r²SCAN+rVV10 had the right sign in 8, and was off by 0.39 eV (72%) on average. The references are all one laboratory's, from growth that may not have reached equilibrium, and no compound was checked. RPBE has no dispersion term, so can put a state that dispersion binds, as it does a large adsorbed molecule, far too high. The methods' agreement is therefore also counted without it. "], "members": [{"member": "(001)-2×1, in a cell of four dimers", "note": "Its own record lists a doubt.", "r²SCAN+rVV10": -0.73, "HSE06-D3(BJ)": -0.69, "rev-vdW-DF2": -0.64, "RPBE": -0.63}, {"member": "(111)-2×2 with adatoms", "r²SCAN+rVV10": -1.49, "HSE06-D3(BJ)": -1.38, "rev-vdW-DF2": -1.27, "RPBE": -1.3}], "agreement": {"margin": 0.03, "all methods but RPBE": {"on_each_member's_sign": {"agree": 2, "disagree": 0}, "on_each_pair's_order": {"agree": 1, "disagree": 0}}, "all methods": {"on_each_member's_sign": {"agree": 2, "disagree": 0}, "on_each_pair's_order": {"agree": 1, "disagree": 0}}, "HSE06-D3(BJ) against r²SCAN+rVV10": {"on_each_member's_sign": {"agree": 2, "disagree": 0}, "on_each_pair's_order": {"agree": 1, "disagree": 0}, "mean_difference": 0.075, "mean_absolute_difference_as_percent_of_the_mean_size": 6.8, "mean_absolute_difference_in_changes_between_members_as_percent_of_their_mean_size": 9.2}, "rev-vdW-DF2 against r²SCAN+rVV10": {"on_each_member's_sign": {"agree": 2, "disagree": 0}, "on_each_pair's_order": {"agree": 1, "disagree": 0}, "mean_difference": 0.155, "mean_absolute_difference_as_percent_of_the_mean_size": 14.0, "mean_absolute_difference_in_changes_between_members_as_percent_of_their_mean_size": 17.1}, "RPBE against r²SCAN+rVV10": {"on_each_member's_sign": {"agree": 2, "disagree": 0}, "on_each_pair's_order": {"agree": 1, "disagree": 0}, "mean_difference": 0.145, "mean_absolute_difference_as_percent_of_the_mean_size": 13.1, "mean_absolute_difference_in_changes_between_members_as_percent_of_their_mean_size": 11.8}}}]}